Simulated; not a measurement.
{"material": "amorphous Al₄₁B₃₂Si₂₀Zn₇ oxide", "nominal_atomic_percent": {"Al": 15.98, "B": 12.48, "O": 61.01, "Si": 7.8, "Zn": 2.73}, "how_its_cells_were_made": "The learned potential PET-MAD-S 1.6 cooled 6 melts of about 100 atoms (starting temperature 3700 to 4300 K) at 100 to 120 K/ps, with its pressure corrected to DFT's, to 45% of their starting temperature, and then to 300 K in a few ps. VASP, in r²SCAN+rVV10 without spin, then relaxed each glass's atoms and volume at 0 K. Springs kept the hot anions from pairing. So fast a quench leaves more disorder than a real glass has, and the composition may really crystallise or unmix.", "cell": "Number 4 of 6. One cell's values scatter about the glass's.", "atoms_in_the_cell": {"Al": 16, "B": 12, "O": 61, "Si": 8, "Zn": 3}, "structure": {"method": "A learned potential's quench, last relaxed in r²SCAN+rVV10 by our DFT code.", "cubic_cell_side_angstrom": 10.928, "positions_angstrom": {"Al": [[4.06, 7.68, 9.41], [2.4, 4.94, 10.28], [2.04, 10.92, 5.84], [5.94, 1.71, 10.46], [1.13, 7.94, 7.09], [0.64, 1.08, 9.96], [10.24, 0.29, 4.03], [5.5, 8.42, 1.42], [3.07, 2.05, 0.67], [0.67, 4.81, 2.57], [10.14, 2.11, 6.59], [5.62, 6.4, 7.3], [4.88, 8.04, 4.73], [0.2, 4.93, 7.85], [7.35, 6.09, 5.3], [9.26, 7.41, 0.1]], "B": [[7.5, 4.13, 3.4], [0.13, 5.27, 10.81], [8.92, 1.69, 9.12], [6.26, 4.02, 8.53], [8.64, 1.69, 0.47], [2.82, 4.52, 4.47], [6.05, 2.33, 2.51], [2.87, 7.66, 0.61], [3.74, 9.15, 7.02], [1.77, 1.35, 7.71], [7.15, 10.7, 0.67], [6.63, 7.12, 10.12]], "O": [[2.38, 9.23, 6.59], [5.52, 4.68, 7.61], [9.55, 9.51, 3.9], [5.24, 1.91, 3.55], [3.29, 3.63, 10.93], [7.48, 4.57, 8.96], [10.15, 8.78, 10.51], [1.11, 5.16, 0.87], [1.38, 10.43, 9.91], [9.92, 0.91, 9.64], [6.35, 7.2, 0.47], [3.07, 6.58, 10.4], [3.05, 7.13, 1.93], [4.08, 8.52, 0.23], [7.98, 7.03, 9.69], [1.63, 8.28, 0.43], [0.89, 7.94, 3.41], [3.93, 9.15, 8.42], [9.78, 5.93, 8.11], [4.75, 9.11, 6.15], [10.83, 8.09, 5.9], [10.75, 0.6, 2.43], [2.02, 5.45, 3.66], [8.24, 7.08, 4.18], [6.86, 9.63, 1.47], [1.19, 1.84, 0.51], [0.56, 3.13, 2.74], [3.85, 6.76, 7.58], [4.02, 1.25, 10.29], [7.48, 6.43, 7.11], [6.41, 0.01, 10.5], [7.99, 2.07, 10.18], [9.65, 1.44, 5.09], [0.78, 1.02, 6.82], [3.09, 0.85, 4.8], [1.58, 2.06, 8.85], [9.87, 5.8, 0.03], [1.4, 6.13, 7.1], [0.02, 3.62, 6.82], [8.78, 7.52, 1.77], [7.24, 2.89, 2.89], [0.69, 4.83, 9.61], [5.63, 8.33, 3.18], [3.23, 7.57, 4.55], [3.07, 1.37, 2.22], [5.71, 2.9, 9.12], [5.73, 7.12, 9.08], [5.7, 6.69, 5.52], [3.13, 3.38, 3.89], [2.96, 0.74, 7.46], [5.7, 2.23, 1.2], [0.76, 10.28, 4.72], [3.21, 4.85, 5.73], [8.17, 0.6, 1.13], [9.65, 2.47, 0.93], [7.47, 4.47, 4.72], [7.8, 5.1, 2.45], [1.09, 8.13, 8.78], [8.87, 2.06, 7.85], [2.88, 4.5, 8.44], [10.27, 5.71, 3.11]], "Si": [[8.82, 6.29, 2.84], [2.91, 5.49, 7.17], [0.07, 2.0, 1.75], [3.62, 1.81, 3.65], [8.26, 5.89, 8.44], [2.3, 7.14, 3.36], [0.02, 8.82, 4.48], [0.78, 8.9, 10.14]], "Zn": [[7.87, 8.87, 3.03], [3.33, 10.72, 9.31], [3.72, 2.83, 8.99]]}}, "density": {"method": "The volume that VASP's r²SCAN+rVV10 gave after the learned potential's quench.", "known_error": "It was 4% from the measured density (root mean square) in 45 oxide glasses and dense films.", "g_per_cm3": 2.49}, "thermal_conductivity": {"method": "Calculated by the harmonic theory of Allen and Feldman, in r²SCAN+rVV10 without spin, by our plane-wave PAW DFT code. That relaxed the cell's atoms again at its volume, to 0.003 eV/Å, and found its force constants by perturbation theory, at 500 eV and Γ. They were interpolated to 4×4×4 wavevectors, with the long-ranged forces of the Born charges. A mode's diffusivity sums its couplings to the others by the heat flux, and we gave that sum's delta function a Gaussian's standard deviation of 1.6 meV, which is four spacings of the lower half of the modes. The modes have Bose–Einstein statistics, and the structure is frozen at every temperature. Anharmonicity, the long free paths of sound waves, any electrons' heat and a film's interfaces are left out.", "known_error": "It usually reads low, and it failed its check on films. For about 55 bulk oxide glasses at room temperature, it gave a median 0.8 of the measured value, and 0.65 to 1.1 for eight in ten. About a quarter of those were measured as diffusivities, which we multiplied by our own heat capacities. For 19 oxide and nitride films the median was 0.8 too, but that range was 0.5 to 1.6, and it predicted the changes between one laboratory's films no better than assuming none. In–Zn and In–Ga–Zn oxides read 0.45 to 0.75, and no oxide of Hf or Zr could be checked. Other temperatures are nearly unchecked, and the cold values can be much lower still, as Si₃N₄'s was at 100 K.", "at_300_k_w_per_m_k": 0.778, "along_x_y_and_z_at_300_k_w_per_m_k": [0.739, 0.642, 0.954], "by_temperature_w_per_m_k": {"100 K": 0.374, "150 K": 0.528, "200 K": 0.639, "250 K": 0.719, "300 K": 0.778, "400 K": 0.858, "500 K": 0.906, "600 K": 0.937}}, "dielectric_response": {"method": "Perturbation theory in r²SCAN+rVV10 by our DFT code, on a shifted 2×2×2 mesh, with the ions' part from the harmonic modes at Γ. One soft mode can dominate that part in a cell.", "known_error": "These weren't themselves checked against measurements. In 356 oxide cells both constants were a median 2% above those of a method in VASP, whose static constant erred by about 25% against measured oxides. That one was 1.6 to 1.8 times too high for five of nine films with much La or Zr, and only 0.4 to 0.6 of the four highest measured constants, those of Nb₂O₅, SrTa₂O₆, LaLuO₃ and a bismuth borate.", "electronic_dielectric_constant": 2.36, "static_dielectric_constant": 5.61, "mean_born_charges_e": {"Al": 2.7, "B": 2.15, "O": -1.65, "Si": 3.15, "Zn": 2.08}}, "run_times": ["r²SCAN+rVV10 relaxation, perturbation theory with a field and Allen–Feldman sums in our DFT code (100 atoms): 382 s on 16 vCPUs (AMD EPYC)."]}